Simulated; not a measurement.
{"formula": "Rb3K3PbBr8", "space_group": "R-3m", "property": "relaxed structure and formation energy", "method": {"name": "r²SCAN+rVV10", "program": "dft"}, "notes": ["A learned potential took the relaxation's first steps, and DFT finished it. No distortion of lower symmetry was looked for, except any that an order of spins or orbitals brings, so the crystal may be unstable against one.", "The values with spin–orbit coupling rest on a further run, with no atom moved. All the others leave it out. In our tests on four compounds of Pb, formation energies lay 0.12 eV per atom below measured enthalpies on average without the coupling, and 0.03 below with it.", "The hull is built from a list of measured and predicted phases of these elements, in the same method. Most of those were relaxed by a learned potential and then loosely by DFT, which in a few left the potential's cell as it was.", "Without spin–orbit coupling, which lowers free atoms of Tl, Pb, Bi and Po, the cohesive energy is too high.", "A label such as Br1 counts that element's sites, in the structure's order.", "The formation energy is relative to bcc Rb, bcc K, fcc Pb and solid Br₂.", "Our list of phases has no other structure of this formula, so none was compared.", "Without spin–orbit coupling, the gap in r²SCAN+rVV10 of a halide of Tl or Pb is typically about 10% too narrow.", "With spin–orbit coupling a gap in r²SCAN+rVV10 is usually too narrow, so it needn't be nearer the real one than the gap without."], "structure": {"cell": {"a": 9.331, "c": 23.539}, "sites": [["Rb", "9d", 0.5, 0, 0.5], ["K", "9e", 0.5, 0, 0], ["Pb", "3a", 0, 0, 0], ["Br", "6c", 0, 0, 0.2544], ["Br", "18h", 0.1552, 0.8448, 0.0734]], "relaxed_in": "r²SCAN+rVV10", "before_relaxation": {"source": "a calculated one from the Alexandria database", "space_group": "R-3m", "cell": {"a": 9.576, "c": 23.984}, "sites": [["Rb", "9d", 0.5, 0, 0.5], ["K", "9e", 0.5, 0, 0], ["Pb", "3a", 0, 0, 0], ["Br", "6c", 0, 0, 0.2541], ["Br", "18h", 0.1531, 0.8469, 0.0729]]}}, "values": {"formation_energy_eV_per_atom": -1.792, "energy_above_hull_meV_per_atom": 18, "cohesive_energy_eV_per_atom": 3.14, "band_gap_eV": 4.28, "gap_is_direct": false, "least_direct_gap_eV": 4.39, "density_g_per_cm3": 3.42, "volume_Å3_per_atom": 39.45, "magnetic_order": "none", "formation_energy_with_spin_orbit_eV_per_atom": -1.771, "band_gap_with_spin_orbit_eV": 3.63, "least_direct_gap_with_spin_orbit_eV": 3.74, "dimensions_of_bonding": 3, "is_polar": false, "nearest_neighbours_Å": {"Pb–Br": 3.05, "K–Br": 3.27, "Rb–Br": 3.39}, "neighbours": {"Rb": "6 Br (2 at 3.39 and 4 at 3.41 Å) [RbBr₆ octahedron, angles 79 to 101°]", "K": "6 Br (2 at 3.27 and 4 at 3.28 Å) [KBr₆ octahedron, angles 81 to 99°]", "Pb": "6 Br at 3.05 Å [PbBr₆ octahedron]", "Br1": "3 K at 3.27 Å and 3 Rb at 3.39 Å", "Br2": "1 Pb at 3.05 Å, 2 K at 3.28 Å and 2 Rb at 3.41 Å"}, "lowest_mixture_of_other_formulas": [{"formula": "Rb4PbBr6", "space_group": "R-3c", "share_of_atoms": 0.524, "formation_energy_eV_per_atom": -1.75, "structure_is_from": "the Materials Project"}, {"formula": "KBr", "space_group": "Fm-3m", "share_of_atoms": 0.4, "formation_energy_eV_per_atom": -1.979, "structure_is_from": "the Materials Project"}, {"formula": "RbPb2Br5", "space_group": "I4/mcm", "share_of_atoms": 0.076, "formation_energy_eV_per_atom": -1.324, "structure_is_from": "the Materials Project"}], "energy_above_that_mixture_meV_per_atom": 18}, "notes_on_the_results": {"notes": ["No moments survive from a start with parallel spins.", "The band gap is indirect, from the zone-boundary point k = (0, 0.5, 1) to the zone-boundary point k = (0, 0, 1.5). The least direct gap lies at the zone-boundary point k = (0, 0, 1.5). Here k is in the reciprocal axes of the conventional cell."], "on_the_method": {"known_error": "On compounds with a large volume per atom in our tests, it missed measured formation enthalpies by 0.06 eV per atom and volumes by 1.7% on average. Its competing phases and elements may have used any of our builds. Put on one zero, their energies agreed within 0.13 meV per atom in nine of ten, but about one magnetic run in fifty ended in another state."}}, "run_times": {"relaxation_and_ground_state": ["The learned potential PET-MAD, first guess at the structure, which DFT may not use (15 atoms): 14 s on 4 vCPUs (AMD EPYC).", "r²SCAN+rVV10 single point, 2 runs (15 atoms, 16 k-points): 10 s and 17 s (spin-polarised) on 4 vCPUs (Intel Xeon).", "r²SCAN+rVV10 relaxation, 2 runs (15 atoms): 5 s (4×4×4 k-mesh, 2 steps) and 9 s (16 k-points, 5 steps) on 16 vCPUs.", "r²SCAN+rVV10 single point with band energies, 2 runs (15 atoms, 16 k-points): 12 s (bands at 30 k-points) and 17 s (bands at 21 k-points) on 16 vCPUs (Intel Xeon).", "r²SCAN+rVV10+SOC single point with band energies, 2 runs (15 atoms, 16 k-points): 7 s (bands at 10 k-points) and 12 s (with a search for the band edges over many further k-points) on 16 vCPUs (AMD EPYC).", "Together these used 19 vCPU-minutes."]}}